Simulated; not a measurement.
{"formula": "Ca3Br5Cl", "space_group": "Cmmm", "property": "Bader charges", "method": {"name": "r²SCAN+rVV10, with Bader's analysis of the density", "program": "our DFT code", "known_error": "In our tests on over 100 crystals, our DFT code's and VASP's mean charges of an element differed by 0.01 e in the median, and by about 0.3 e at most, in perchlorates, where our DFT code's match a calculation with all the electrons."}, "notes": ["A Bader charge is not an oxidation state: in a salt it's usually smaller, and in an alloy it also counts how the atoms share the space.", "Our own script averages the atoms' charges, and gives any maximum of the density on a bond between two like atoms of a non-metal or metalloid to those atoms.", "The remaining notes are on the crystal's structure and ground state.", "The gap of a halide in r²SCAN+rVV10 is typically 25 to 35% too narrow, by our tests."], "values": {"mean_charges_e": {"Ca": 1.58, "Br": -0.79, "Cl": -0.82}, "mean_basin_volumes_Å3": {"Ca": 13.7, "Br": 42.2, "Cl": 36.5}}, "structure": {"cell": {"a": 9.581, "b": 28.035, "c": 4.304}, "sites": [["Ca", "2a", 0, 0, 0], ["Ca", "2c", 0.5, 0, 0.5], ["Ca", "4i", 0, 0.3407, 0], ["Ca", "4j", 0, 0.1695, 0.5], ["Br", "4g", 0.3014, 0, 0], ["Br", "4j", 0, 0.0671, 0.5], ["Br", "4j", 0, 0.2715, 0.5], ["Br", "8p", 0.1997, 0.1661, 0], ["Cl", "4j", 0, 0.4018, 0.5]], "relaxed_in": "r²SCAN+rVV10", "starting_structure": "a calculated one from the Alexandria database"}, "ground_state": {"method": "r²SCAN+rVV10", "program": "our DFT code", "energy_above_hull_meV_per_atom": 15, "magnetic_order": "none"}, "run_times": {"this_property": ["Our DFT code, r²SCAN+rVV10 single point with Bader charges (18 atoms, 72 k-points): 14 s on 16 vCPUs (AMD EPYC)."]}}